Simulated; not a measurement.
{"formula": "ScMg2Pt9", "space_group": "P4/mmm", "property": "orbital make-up of the electronic states", "method": {"name": "r²SCAN, with Löwdin's projections of the states", "program": "our DFT code", "known_error": "In our tests on 61 crystals, our DFT code and VASP agreed within 0.05 eV on a centre and 1 point on a share nine times in ten, but another choice of orbitals often changes a share by 10 to 60% of itself, and typically moves a centre by 0.1 eV, or by 0.3 for an early metal's d and 0.7 for a metal's p."}, "notes": ["Our DFT code projects the states on free atoms' orbitals, made orthogonal by Löwdin's method, and our own script averages over energy, so counts and shares are approximate.", "A shell's centre is the mean energy of the middle 80% of its filled states, over all its element's atoms, and its marks are the means around their 10% and 90% points. Its count includes its share of the bonds, so a formally empty shell has one too.", "Energies are from the Fermi level, and states are counted down to −12 eV, or −17 for Sc 3d. A shell may have gaps between its marks, so its centre is a mean and needn't be a level. Weight in a distant band can pull a mark far out, and the centre too.", "Densities of states are of both spins, and are converged to about 5%, except beside narrow peaks and in dips. Those at the Fermi level are averaged over about 0.1 eV, so beside a steep edge they take in its tail.", "The rest of the states lies in shells that aren't named, such as most elements' outer s, or in no orbital, as between the atoms. Most metals' empty p shells aren't projected on, so their neighbours' counts and shares take in part of that weight.", "The d shell of Sc is wide enough to take in part of the neighbours' states, so its weight in the filled states and at the Fermi level can be too high.", "These states are calculated without spin–orbit coupling, which would split Pt 5d."], "values": {"filled_shells": {"Sc 3d": {"electrons_per_atom": 1.9, "centre_eV": -3.1, "lower_mark_eV": -5.9, "upper_mark_eV": -0.4}, "Pt 5d": {"electrons_per_atom": 9.0, "centre_eV": -3.33, "lower_mark_eV": -5.6, "upper_mark_eV": -1.1}}, "states_at_the_fermi_level_per_eV_per_atom": 0.81, "mean_states_per_eV_per_atom_in_ranges_from_the_fermi_level": {"−1.5 to 0 eV": 0.82, "−0.3 to 0 eV": 0.83, "0 to 0.3 eV": 0.74, "0 to 1.5 eV": 0.29}, "shares_at_the_fermi_level_percent": {"Pt 5d": 77, "Sc 3d": 3, "the rest": 19}, "states_at_the_fermi_level_per_eV_per_atom_of_its_element": {"Sc 3d": 0.32, "Pt 5d": 0.83}}, "structure": {"cell": {"a": 3.946, "c": 11.826}, "sites": [["Sc", "1a", 0, 0, 0], ["Mg", "2g", 0, 0, 0.3359], ["Pt", "1c", 0.5, 0.5, 0], ["Pt", "2e", 0, 0.5, 0.5], ["Pt", "2h", 0.5, 0.5, 0.3342], ["Pt", "4i", 0, 0.5, 0.1689]], "relaxed_in": "r²SCAN", "starting_structure": "a calculated one from the Alexandria database"}, "ground_state": {"method": "r²SCAN", "program": "our DFT code", "energy_above_hull_meV_per_atom": 1, "magnetic_order": "none"}, "notes_on_the_results": {"notes": ["Within 1.5 eV of the Fermi level the density of states, per eV and atom and averaged over about 0.1 eV, is highest (1.49) at the lower end of that range. Within 1.5 eV of the Fermi level it is lowest (0.060) at +1.00 eV."]}, "run_times": {"this_property": ["Our DFT code, r²SCAN single point with density of states (12 atoms, 243 k-points, 1,734-point k-mesh for the density of states): 18 s on 16 vCPUs (AMD EPYC)."]}}